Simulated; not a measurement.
{"series": "Ions by the loss of OH from BCl₃₋ₙ(OH)ₙ, in the gas", "what_changes": "the number of Cl ligands that OH replaces, n", "about": "These values are gathered from the members' own records, and the series may have further members that aren't given here. A pair of members is compared in the methods that have both. The methods disagree on it if two put it in opposite orders, each by more than any stated margin, and it's otherwise too close to tell if one is within that margin. Signs are counted likewise. A percentage is null where the mean size is within the margin. Agreement between methods doesn't show that they're right.", "quantities": [{"quantity": "the threshold at 0 K of dissociative attachment, with the electron on what is lost, in eV", "methods_and_checks": ["A threshold is the least energy that an electron has to bring for the parts at rest, with no barrier or resonance calculated, and a negative one means that the step gives out energy. Single points in PySCF, in a triple-zeta basis with diffuse functions (quadruple zeta for CCSD(T)), on ωB97X-D3(BJ) structures, with a shared spin–orbit shift and, unless the value is vertical, zero-point energy. A member may never have been made. Each ion has the lowest form that any start reached. Other isomers weren't searched for, and may lie lower. Thresholds of attachment aren't checked against measurements."], "members": [{"member": "e⁻ + BCl2(OH) → BCl2 + OH⁻", "ωB97M-V": 4.66, "PBE0-D3(BJ)": 4.55, "r²SCAN-D4": 4.42, "B2GP-PLYP-D3(BJ)": 4.5, "CCSD(T)": 4.52}, {"member": "e⁻ + BCl(OH)2 → BCl(OH) + OH⁻", "ωB97M-V": 4.64, "PBE0-D3(BJ)": 4.54, "r²SCAN-D4": 4.42, "B2GP-PLYP-D3(BJ)": 4.49, "CCSD(T)": 4.51}, {"member": "e⁻ + B(OH)3 → B(OH)2 + OH⁻", "ωB97M-V": 4.62, "PBE0-D3(BJ)": 4.53, "r²SCAN-D4": 4.41, "B2GP-PLYP-D3(BJ)": 4.49, "CCSD(T)": 4.52}], "agreement": {"margin": 0.05, "all methods": {"on_each_member's_sign": {"agree": 3, "disagree": 0}, "on_each_pair's_order": {"agree": 0, "disagree": 0, "too_close_to_tell": 3}}, "PBE0-D3(BJ) against ωB97M-V": {"on_each_member's_sign": {"agree": 3, "disagree": 0}, "on_each_pair's_order": {"agree": 0, "disagree": 0, "too_close_to_tell": 3}, "mean_difference": -0.1, "mean_absolute_difference_as_percent_of_the_mean_size": 2.2, "mean_absolute_difference_in_changes_between_members_as_percent_of_their_mean_size": null}, "r²SCAN-D4 against ωB97M-V": {"on_each_member's_sign": {"agree": 3, "disagree": 0}, "on_each_pair's_order": {"agree": 0, "disagree": 0, "too_close_to_tell": 3}, "mean_difference": -0.223, "mean_absolute_difference_as_percent_of_the_mean_size": 4.8, "mean_absolute_difference_in_changes_between_members_as_percent_of_their_mean_size": null}, "B2GP-PLYP-D3(BJ) against ωB97M-V": {"on_each_member's_sign": {"agree": 3, "disagree": 0}, "on_each_pair's_order": {"agree": 0, "disagree": 0, "too_close_to_tell": 3}, "mean_difference": -0.147, "mean_absolute_difference_as_percent_of_the_mean_size": 3.2, "mean_absolute_difference_in_changes_between_members_as_percent_of_their_mean_size": null}, "CCSD(T) against ωB97M-V": {"on_each_member's_sign": {"agree": 3, "disagree": 0}, "on_each_pair's_order": {"agree": 0, "disagree": 0, "too_close_to_tell": 3}, "mean_difference": -0.123, "mean_absolute_difference_as_percent_of_the_mean_size": 2.7, "mean_absolute_difference_in_changes_between_members_as_percent_of_their_mean_size": null}}}, {"quantity": "the threshold at 0 K of dissociative ionisation, in eV", "methods_and_checks": ["A threshold is the least energy that an electron has to bring for the parts at rest, with no barrier or resonance calculated, and a negative one means that the step gives out energy. Single points in PySCF, in a triple-zeta basis with diffuse functions (quadruple zeta for CCSD(T)), on ωB97X-D3(BJ) structures, with a shared spin–orbit shift and, unless the value is vertical, zero-point energy. A member may never have been made. Each ion has the lowest form that any start reached. Other isomers weren't searched for, and may lie lower. The check that follows covers only the members that are marked as within it. On 16 measured thresholds of dissociative ionisation (of halomethanes, three hydrides and three carbonyls), ωB97M-V is off by a mean of 0.25 eV (2.1%), which passes the limit of 3% that was set beforehand, as do its trends."], "members": [{"member": "e⁻ + BCl2(OH) → BCl2⁺ + OH + 2 e⁻", "ωB97M-V": 13.57, "PBE0-D3(BJ)": 13.57, "r²SCAN-D4": 13.51, "B2GP-PLYP-D3(BJ)": 13.54, "CCSD(T)": 13.64}, {"member": "e⁻ + BCl(OH)2 → BCl(OH)⁺ + OH + 2 e⁻", "ωB97M-V": 13.26, "PBE0-D3(BJ)": 13.27, "r²SCAN-D4": 13.24, "B2GP-PLYP-D3(BJ)": 13.25, "CCSD(T)": 13.37}, {"member": "e⁻ + B(OH)3 → B(OH)2⁺ + OH + 2 e⁻", "ωB97M-V": 12.96, "PBE0-D3(BJ)": 12.96, "r²SCAN-D4": 12.94, "B2GP-PLYP-D3(BJ)": 12.98, "CCSD(T)": 13.11}], "agreement": {"margin": 0.05, "all methods": {"on_each_member's_sign": {"agree": 3, "disagree": 0}, "on_each_pair's_order": {"agree": 3, "disagree": 0}}, "PBE0-D3(BJ) against ωB97M-V": {"on_each_member's_sign": {"agree": 3, "disagree": 0}, "on_each_pair's_order": {"agree": 3, "disagree": 0}, "mean_difference": 0.00333, "mean_absolute_difference_as_percent_of_the_mean_size": 0.0, "mean_absolute_difference_in_changes_between_members_as_percent_of_their_mean_size": 1.6}, "r²SCAN-D4 against ωB97M-V": {"on_each_member's_sign": {"agree": 3, "disagree": 0}, "on_each_pair's_order": {"agree": 3, "disagree": 0}, "mean_difference": -0.0333, "mean_absolute_difference_as_percent_of_the_mean_size": 0.3, "mean_absolute_difference_in_changes_between_members_as_percent_of_their_mean_size": 6.6}, "B2GP-PLYP-D3(BJ) against ωB97M-V": {"on_each_member's_sign": {"agree": 3, "disagree": 0}, "on_each_pair's_order": {"agree": 3, "disagree": 0}, "mean_difference": -0.00667, "mean_absolute_difference_as_percent_of_the_mean_size": 0.2, "mean_absolute_difference_in_changes_between_members_as_percent_of_their_mean_size": 8.2}, "CCSD(T) against ωB97M-V": {"on_each_member's_sign": {"agree": 3, "disagree": 0}, "on_each_pair's_order": {"agree": 3, "disagree": 0}, "mean_difference": 0.11, "mean_absolute_difference_as_percent_of_the_mean_size": 0.8, "mean_absolute_difference_in_changes_between_members_as_percent_of_their_mean_size": 13.1}}}, {"quantity": "the threshold at 0 K of dissociative attachment, with the electron on what remains, in eV", "methods_and_checks": ["A threshold is the least energy that an electron has to bring for the parts at rest, with no barrier or resonance calculated, and a negative one means that the step gives out energy. Single points in PySCF, in a triple-zeta basis with diffuse functions (quadruple zeta for CCSD(T)), on ωB97X-D3(BJ) structures, with a shared spin–orbit shift and, unless the value is vertical, zero-point energy. A member may never have been made. Each ion has the lowest form that any start reached. Other isomers weren't searched for, and may lie lower. Thresholds of attachment aren't checked against measurements."], "members": [{"member": "e⁻ + BCl2(OH) → BCl2⁻ + OH", "ωB97M-V": 4.94, "PBE0-D3(BJ)": 4.96, "r²SCAN-D4": 4.94, "B2GP-PLYP-D3(BJ)": 5.01, "CCSD(T)": 4.86}, {"member": "e⁻ + BCl(OH)2 → BCl(OH)⁻ (as loosely held pieces) + OH", "note": "BCl(OH)⁻ has 1 stretched or broken B–Cl bond (3.95 Å). Without the long bond, its pieces are BOH (Hirshfeld charge -0.41) and Cl (Hirshfeld charge -0.59). So this value isn't comparable with an intact ion's.", "ωB97M-V": 4.26, "PBE0-D3(BJ)": 4.37, "r²SCAN-D4": 4.31, "B2GP-PLYP-D3(BJ)": 4.32, "CCSD(T)": 4.26}, {"member": "e⁻ + B(OH)3 → B(OH)2⁻ + OH", "ωB97M-V": 5.76, "PBE0-D3(BJ)": 5.78, "r²SCAN-D4": 5.75, "B2GP-PLYP-D3(BJ)": 5.83, "CCSD(T)": 5.74}], "agreement": {"margin": 0.05, "all methods": {"on_each_member's_sign": {"agree": 3, "disagree": 0}, "on_each_pair's_order": {"agree": 3, "disagree": 0}}, "PBE0-D3(BJ) against ωB97M-V": {"on_each_member's_sign": {"agree": 3, "disagree": 0}, "on_each_pair's_order": {"agree": 3, "disagree": 0}, "mean_difference": 0.05, "mean_absolute_difference_as_percent_of_the_mean_size": 1.0, "mean_absolute_difference_in_changes_between_members_as_percent_of_their_mean_size": 6.0}, "r²SCAN-D4 against ωB97M-V": {"on_each_member's_sign": {"agree": 3, "disagree": 0}, "on_each_pair's_order": {"agree": 3, "disagree": 0}, "mean_difference": 0.0133, "mean_absolute_difference_as_percent_of_the_mean_size": 0.4, "mean_absolute_difference_in_changes_between_members_as_percent_of_their_mean_size": 4.0}, "B2GP-PLYP-D3(BJ) against ωB97M-V": {"on_each_member's_sign": {"agree": 3, "disagree": 0}, "on_each_pair's_order": {"agree": 3, "disagree": 0}, "mean_difference": 0.0667, "mean_absolute_difference_as_percent_of_the_mean_size": 1.3, "mean_absolute_difference_in_changes_between_members_as_percent_of_their_mean_size": 0.7}, "CCSD(T) against ωB97M-V": {"on_each_member's_sign": {"agree": 3, "disagree": 0}, "on_each_pair's_order": {"agree": 3, "disagree": 0}, "mean_difference": -0.0333, "mean_absolute_difference_as_percent_of_the_mean_size": 0.7, "mean_absolute_difference_in_changes_between_members_as_percent_of_their_mean_size": 5.3}}}]}